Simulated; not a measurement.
{"formula": "La2Fe17C2", "space_group": "C2/m", "property": "plasma frequency and Fermi velocity", "method": {"name": "r²SCAN", "program": "The DFT code and BoltzTraP2 26.3.1", "known_error": "In our tests on 28 metals, its plasma frequencies missed the measured ones by 13% in the median and were mostly too high, most of all in the magnets Fe and FeSn, at 1.7 and 2.6 times the measured."}, "notes": ["BoltzTraP2 interpolated the bands from 4482 irreducible k-points. The sums over the Fermi surface are at 300 K, without spin–orbit coupling. The plasma frequency is Drude's, unscreened. All electrons are taken to have one mean free path λ, which isn't calculated. Correlations that make electrons heavier are left out.", "These are the figures of the magnetic order that is given, and can change much with that order.", "The remaining notes are on the crystal's structure and ground state.", "r²SCAN puts the magnetic metals Cr, Fe and Co too low in energy beside many of their compounds, so one that has been made can seem unstable, most of all where that element is among its competing phases.", "r²SCAN can give a metal moments that are too large, or that the real one lacks, and can choose the wrong order."], "values": {"plasma_frequency_eV": 1.99, "rms_fermi_velocity_1e5_m_per_s": 1.98, "resistivity_times_mean_free_path_1e-16_ohm_m2": 28.4, "lowest_plasma_frequency_eV": 1.79, "highest_plasma_frequency_eV": 2.29, "resistivity_times_mean_free_path_along_best_axis_1e-16_ohm_m2": 21.1, "resistivity_times_mean_free_path_along_worst_axis_1e-16_ohm_m2": 35.4, "spin_polarisation_of_current_percent": 48}, "structure": {"cell": {"a": 9.751, "b": 8.913, "c": 6.557, "beta": 98.42}, "sites": [["La", "4i", 0.3539, 0, 0.1721], ["Fe", "2a", 0, 0, 0], ["Fe", "4f", 0.25, 0.25, 0.5], ["Fe", "4h", 0, 0.2691, 0.5], ["Fe", "4i", 0.0966, 0, 0.4058], ["Fe", "4i", 0.337, 0, 0.648], ["Fe", "8j", 0.0988, 0.2408, 0.1583], ["Fe", "8j", 0.1434, 0.141, 0.7863], ["C", "4e", 0.25, 0.25, 0]], "relaxed_in": "r²SCAN", "starting_structure": "a guess, made by putting other elements into a known structure and scaling its cell"}, "ground_state": {"method": "r²SCAN", "program": "dft", "energy_above_hull_meV_per_atom": 97, "magnetic_order": "ferromagnetic"}, "notes_on_the_results": {"notes": ["The plasma frequency is 2.29 eV at 4° from [101], 1.84 at 24° from c and 1.79 along b, with a root mean square of 1.99.", "The resistivity times λ is 21.1 × 10⁻¹⁶ Ω m² at 2° from [101], 33.1 along b and 35.4 at 20° from [10−1], with a harmonic mean of 28.4.", "The mean plasma frequency is 1.71 eV for the majority spin and 1.02 eV for the minority spin, which add in squares. In these sums the two spins have 0.23 and 0.29 states per eV and atom, with root-mean-square velocities of 2.55 and 1.36 × 10⁵ m/s. With one relaxation time, the current's spin polarisation is 48%, in favour of the majority spin."]}, "run_times": {"this_property": ["r²SCAN single point with band energies, 43 runs (21 atoms, 320 k-points, spin-polarised): from 39 s (bands at 113 k-points) to 5.6 min (bands at 214 k-points) on 16 vCPUs, summing to 1.7 h.", "BoltzTraP2, band interpolation and Boltzmann transport, 4 runs (21 atoms, 19 bands): from 4 s (89 irreducible k-points) to 13 s (1,657 irreducible k-points) on 4 vCPUs (Intel Xeon), summing to 27 s.", "BoltzTraP2, band interpolation and Boltzmann transport (21 atoms, 19 bands, 4,482 irreducible k-points): 75 s on 32 vCPUs (AMD EPYC).", "Together these used 27 vCPU-hours."]}}